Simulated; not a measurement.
{"material": "amorphous SiO₂/largely crystalline HfO₂ with an oxide layer of 75% Nd and 25% Dy", "family": "dipole layers between amorphous silica and largely crystalline hafnia", "design": {"dopant": "Dy", "codopant": "Nd", "share": 75}, "added_cations_1e14_per_cm2": {"Dy": 1.81, "Nd": 5.44}, "method": "Learned potentials made this structure. NEP89 quenched the two films, and PET-MAD relaxed them, and then, with every mass set to 25 u, melted the middle of the stack at 5000 K, held it at 3200 K for 4.5 ps, cooled it to 1400 K in 9 ps and then to 100 K, and relaxed it. r²SCAN in our DFT code at 500 eV (PAW, Γ point, dipole correction) then relaxed it for up to 12 steps, towards 0.12 eV/Å. Atoms tagged 0 stayed where the potentials put them, and those tagged 2 moved as one body. The undoped stacks' and crystalline oxides' values were calculated beforehand in our DFT code, with the same PAW files. A threshold shift is the vacuum step of a blank, which is the same stack with a layer of HfO₂, less this stack's. The learned potential is poor for open 4f shells, so it melted Y in place of Dy, and only the DFT relaxation tells the two apart. There Dy is trivalent, with its 4f electrons held in the core, so their levels are left out of the gap. The learned potential is poor for open 4f shells, so it melted La in place of Nd, and only the DFT relaxation tells the two apart. There Nd is trivalent, with its 4f electrons held in the core, so their levels are left out of the gap.", "check_against_measurements": "This method missed its check: for six elements, differences between mean shifts were 0.32 V off, where 0.25 was allowed and predicting no change gives 0.44. That supports a large change's direction, and not its size. The other quantities are unchecked. Measured with Dy alone, in other stacks: about −0.25 V from a 1 nm cap, of which an unknown share reached the interface (Van Elshocht et al., Journal of Vacuum Science and Technology B 27, 209, 2009). No measured shift was compared for Nd.", "limits": "There is no silicon channel, gate metal or fixed charge, and the layer was put at the interface by hand. The potentials have no explicit long-range electrostatics. PET-MAD's energies favour large dipoles more than r²SCAN's do, so it probably exaggerates differences between layers. The slab's free faces can set its gap. The melt's height is fixed by an assumed volume for each oxide, which the added thickness mostly repeats.", "note": "This is one small glass. Its step scatters from glass to glass by 0.6 to 1.2 V, depending on the layer, so only the mean of many is a prediction. A state's shares are as our DFT code divides it among the atoms, and another division would give other shares.", "caution": "Some of these results are doubtful; see the notes after them.", "zero_of_the_shifts": "The blank only adds HfO₂ to HfO₂, which should shift nothing, yet its vacuum step lies 0.26 ± 0.05 V from that of the stack with no layer, for an unknown cause. So the zero of these shifts is unsure by about that much, and those from the blank were mostly more negative than the measured ones.", "threshold_shift_of_all_cells_V": {"mean": -0.584, "standard_error": 0.072, "cells": 128, "mean_from_the_stack_with_no_layer": -0.319}, "r2SCAN": {"vacuum_step_hafnia_less_silica_eV": 0.007, "slab_gap_eV": 3.992, "highest_filled_state_shares": {"Si": 0.0, "O": 0.95, "Hf": 0.05, "Dy": 0.0, "Nd": 0.0}, "lowest_empty_state_shares": {"Si": 0.22, "O": 0.58, "Hf": 0.01, "Dy": 0.0, "Nd": 0.19}, "threshold_shift_V": -1.254, "largest_force_left_eV_per_angstrom": 0.107, "dopants": {"Dy": {"effective_coordination_number": 5.83, "oxygen_bond_angstrom": 2.31, "share_of_its_oxygens_on_Si": 0.08, "share_of_its_oxygens_on_Hf": 0.85}, "Nd": {"effective_coordination_number": 5.13, "oxygen_bond_angstrom": 2.362, "share_of_its_oxygens_on_Si": 0.71, "share_of_its_oxygens_on_Hf": 0.33}}, "Si_O_Si_bridges": 40, "oxygens_on_one_Si": 16, "O_O_bonds": 0}, "structure_from_the_learned_potentials": {"cell_angstrom": [10.5, 10.5, 29.0], "elements": "Si O O O O O O Si O Si O O Si O Si Si O O O O O O O Si O Si Si Si O Si O O Si O Si O O O Si Si O O O O O O Si Si O O O O O O Si Si O O O O O Si Si O O O O Si O Si O Si Hf O O Hf O O Hf Hf Hf O O Hf O O Hf O O O O O O Hf Hf O O Hf O O O O O O O O Hf O O Hf O O Hf Hf O O Hf O O O O O O Hf O Hf O O O Hf O O O Hf Hf Hf Hf O O O O O Hf Hf O O O O O Dy Nd Nd O O Nd O O Nd Nd Nd O Dy O O", "tags": "11101010101011101001100101010110001111101001011000011100110100110100000121111222111222112121221211121112111222122122121122212111121221212121222211111111111111111111", "positions_angstrom": [[9.219, 3.886, 13.129], [3.066, 4.06, 12.857], [7.706, 3.25, 12.607], [4.388, 4.452, 5.972], [1.346, 6.53, 10.926], [7.135, 4.186, 5.905], [1.809, 1.781, 12.369], [8.097, 5.47, 6.281], [7.439, 10.487, 11.686], [2.338, 1.19, 5.717], [6.257, 1.454, 9.675], [5.652, 2.505, 7.35], [8.978, 10.363, 12.244], [6.84, 6.69, 9.774], [2.437, 2.822, 13.644], [0.326, 8.301, 8.342], [0.293, 9.734, 15.01], [5.387, 7.601, 7.95], [7.51, 8.94, 6.883], [3.937, 7.091, 10.033], [6.212, 5.369, 12.382], [2.685, 3.723, 7.685], [7.8, 0.941, 7.474], [0.571, 2.04, 11.275], [9.202, 10.196, 5.328], [5.915, 9.925, 11.688], [0.176, 9.542, 5.659], [6.688, 4.042, 11.609], [9.549, 5.746, 5.58], [4.867, 1.898, 10.42], [4.513, 6.675, 13.958], [5.148, 8.707, 5.688], [6.307, 1.23, 8.121], [0.181, 9.492, 7.274], [5.422, 7.588, 9.564], [2.643, 8.518, 11.814], [9.57, 8.242, 9.297], [5.769, 8.93, 10.404], [7.272, 5.305, 8.988], [5.132, 10.328, 5.944], [9.079, 3.599, 14.706], [1.743, 5.409, 5.745], [5.978, 4.854, 8.186], [5.347, 3.235, 11.192], [0.517, 6.892, 7.552], [3.621, 2.023, 9.404], [5.892, 5.84, 13.933], [0.481, 6.482, 5.978], [0.49, 7.967, 5.192], [2.345, 2.781, 5.259], [3.814, 0.568, 5.399], [8.868, 0.564, 13.753], [1.737, 8.501, 9.199], [9.37, 5.485, 12.894], [2.765, 4.144, 6.114], [6.256, 7.944, 6.62], [7.628, 4.385, 10.283], [10.17, 7.625, 19.805], [8.501, 5.274, 7.856], [4.751, 0.649, 11.475], [6.557, 0.323, 5.282], [7.849, 10.387, 6.213], [9.243, 10.245, 15.153], [9.393, 8.81, 12.387], [1.267, 0.123, 5.087], [1.121, 2.319, 9.704], [5.297, 0.058, 7.57], [2.272, 2.344, 8.43], [1.971, 1.234, 7.3], [5.749, 4.013, 6.796], [7.004, 6.656, 6.001], [2.408, 7.68, 10.441], [10.061, 2.154, 23.478], [7.3, 0.42, 20.231], [6.785, 3.89, 20.107], [0.781, 5.628, 19.782], [8.979, 0.824, 16.343], [3.663, 3.903, 23.904], [2.221, 7.401, 22.382], [4.812, 5.651, 23.47], [1.402, 4.494, 16.371], [2.332, 8.898, 18.196], [5.33, 0.183, 18.594], [10.059, 5.653, 23.486], [6.061, 5.652, 21.885], [6.103, 0.401, 23.852], [1.946, 2.049, 19.36], [4.336, 5.251, 18.839], [8.912, 7.404, 23.913], [3.328, 3.95, 16.516], [8.915, 0.41, 23.912], [2.242, 0.304, 20.288], [8.912, 3.902, 23.908], [4.81, 9.148, 23.476], [0.903, 9.25, 19.708], [0.811, 9.146, 21.901], [6.908, 5.729, 18.011], [5.047, 4.907, 16.894], [4.483, 6.93, 16.783], [0.854, 3.905, 23.85], [7.329, 7.345, 20.225], [1.727, 5.923, 17.983], [1.808, 3.915, 20.23], [3.339, 9.15, 22.088], [9.33, 5.316, 19.479], [3.901, 2.281, 19.067], [3.319, 7.121, 18.444], [8.59, 2.154, 22.089], [0.855, 0.403, 23.851], [7.476, 7.403, 22.379], [10.296, 9.273, 17.765], [3.663, 7.401, 23.903], [10.062, 9.152, 23.488], [5.977, 5.76, 19.816], [8.59, 9.155, 22.101], [3.335, 5.652, 22.087], [8.786, 0.271, 18.379], [0.818, 2.152, 21.895], [1.126, 6.08, 15.116], [8.229, 9.016, 15.33], [0.809, 5.656, 21.899], [3.342, 2.15, 22.094], [6.104, 3.908, 23.851], [6.035, 2.06, 19.423], [3.664, 0.399, 23.907], [6.141, 9.245, 19.709], [7.037, 6.836, 14.47], [4.864, 7.686, 19.626], [9.274, 6.178, 16.969], [7.477, 0.404, 22.384], [2.11, 7.287, 20.244], [8.588, 5.654, 22.098], [6.103, 7.398, 23.847], [8.689, 7.211, 18.583], [7.474, 3.904, 22.379], [1.505, 9.907, 16.665], [4.81, 2.151, 23.483], [0.332, 3.568, 17.795], [6.064, 2.158, 21.9], [7.626, 9.017, 18.293], [0.853, 7.404, 23.86], [6.064, 9.147, 21.894], [2.225, 3.901, 22.378], [2.226, 0.4, 22.38], [5.825, 3.023, 17.305], [3.468, 1.803, 14.382], [3.174, 9.691, 15.576], [5.879, 4.555, 14.978], [1.323, 3.294, 14.704], [8.672, 4.072, 17.936], [7.124, 2.257, 15.12], [9.376, 6.978, 14.877], [10.336, 0.559, 19.537], [5.406, 9.374, 13.102], [5.742, 8.708, 15.424], [10.26, 3.272, 11.983], [10.07, 0.734, 11.355], [2.42, 6.134, 13.189], [3.078, 10.223, 13.287], [9.436, 6.954, 11.04], [1.952, 1.17, 17.432], [4.113, 1.552, 16.752], [5.791, 0.571, 15.635], [7.873, 2.06, 18.375]]}, "structure_after_r2SCAN": {"cell_angstrom": [10.5, 10.5, 29.0], "elements": "Si O O O O O O Si O Si O O Si O Si Si O O O O O O O Si O Si Si Si O Si O O Si O Si O O O Si Si O O O O O O Si Si O O O O O O Si Si O O O O O Si Si O O O O Si O Si O Si Hf O O Hf O O Hf Hf Hf O O Hf O O Hf O O O O O O Hf Hf O O Hf O O O O O O O O Hf O O Hf O O Hf Hf O O Hf O O O O O O Hf O Hf O O O Hf O O O Hf Hf Hf Hf O O O O O Hf Hf O O O O O Dy Nd Nd O O Nd O O Nd Nd Nd O Dy O O", "tags": "11101010101011101001100101010110001111101001011000011100110100110100000121111222111222112121221211121112111222122122121122212111121221212121222211111111111111111111", "positions_angstrom": [[9.345, 3.804, 13.072], [3.103, 3.849, 12.325], [7.824, 3.172, 12.588], [4.388, 4.452, 5.972], [1.333, 6.446, 10.775], [7.135, 4.186, 5.905], [1.788, 1.563, 12.196], [8.097, 5.47, 6.281], [7.464, 10.366, 11.542], [2.338, 1.19, 5.717], [6.27, 1.438, 9.667], [5.652, 2.505, 7.35], [9.03, 10.232, 11.993], [6.851, 6.639, 9.761], [2.494, 2.742, 13.294], [0.326, 8.301, 8.342], [0.484, 9.568, 14.635], [5.387, 7.601, 7.95], [7.51, 8.94, 6.883], [3.932, 6.99, 9.98], [6.461, 5.37, 12.163], [2.685, 3.723, 7.685], [7.8, 0.941, 7.474], [0.551, 1.901, 11.137], [9.202, 10.196, 5.328], [5.928, 9.873, 11.581], [0.176, 9.542, 5.659], [6.847, 3.945, 11.549], [9.549, 5.746, 5.58], [4.884, 1.901, 10.416], [4.644, 6.459, 13.733], [5.148, 8.707, 5.688], [6.307, 1.23, 8.121], [0.181, 9.492, 7.274], [5.42, 7.517, 9.549], [2.65, 8.36, 11.771], [9.555, 8.235, 9.26], [5.72, 8.903, 10.301], [7.287, 5.262, 8.98], [5.132, 10.328, 5.944], [9.275, 3.607, 14.667], [1.743, 5.409, 5.745], [5.978, 4.854, 8.186], [5.468, 3.191, 11.186], [0.517, 6.892, 7.552], [3.631, 2.034, 9.403], [6.109, 5.806, 13.702], [0.481, 6.482, 5.978], [0.49, 7.967, 5.192], [2.345, 2.781, 5.259], [3.814, 0.568, 5.399], [9.07, 0.514, 13.449], [1.76, 8.5, 9.157], [9.476, 5.389, 12.75], [2.765, 4.144, 6.114], [6.256, 7.944, 6.62], [7.743, 4.284, 10.187], [10.456, 7.636, 19.513], [8.501, 5.274, 7.856], [4.768, 0.605, 11.418], [6.557, 0.323, 5.282], [7.849, 10.387, 6.213], [9.468, 10.182, 14.806], [9.428, 8.668, 12.183], [1.267, 0.123, 5.087], [1.099, 2.306, 9.613], [5.297, 0.058, 7.57], [2.272, 2.344, 8.43], [1.971, 1.234, 7.3], [5.749, 4.013, 6.796], [7.004, 6.656, 6.001], [2.407, 7.612, 10.36], [10.366, 2.188, 23.023], [7.606, 0.491, 19.736], [7.087, 3.901, 19.589], [1.027, 5.639, 19.357], [9.373, 0.773, 15.993], [3.968, 3.936, 23.449], [2.526, 7.435, 21.928], [5.116, 5.685, 23.016], [1.542, 4.596, 16.006], [2.522, 8.914, 17.801], [5.524, 0.212, 18.214], [10.364, 5.687, 23.031], [6.366, 5.686, 21.431], [6.408, 0.434, 23.397], [2.078, 2.085, 18.955], [4.576, 5.3, 18.449], [9.216, 7.438, 23.458], [3.458, 4.095, 16.054], [9.22, 0.444, 23.457], [2.49, 0.324, 19.848], [9.217, 3.936, 23.453], [5.115, 9.182, 23.021], [1.159, 9.276, 19.336], [1.116, 9.18, 21.446], [7.111, 5.711, 17.519], [5.205, 4.959, 16.492], [4.742, 7.018, 16.424], [1.159, 3.938, 23.396], [7.623, 7.405, 19.758], [1.956, 6.003, 17.56], [2.087, 3.959, 19.803], [3.644, 9.184, 21.634], [9.566, 5.414, 19.06], [4.049, 2.295, 18.624], [3.566, 7.168, 18.07], [8.895, 2.188, 21.634], [1.16, 0.437, 23.396], [7.781, 7.437, 21.924], [10.421, 9.152, 17.468], [3.968, 7.435, 23.448], [10.367, 9.186, 23.033], [6.281, 5.807, 19.347], [8.894, 9.189, 21.647], [3.64, 5.685, 21.632], [8.985, 0.324, 18.008], [1.122, 2.186, 21.44], [1.292, 6.176, 14.708], [8.415, 9.002, 15.042], [1.114, 5.69, 21.444], [3.646, 2.184, 21.639], [6.409, 3.942, 23.396], [6.168, 2.124, 18.906], [3.968, 0.433, 23.452], [6.391, 9.284, 19.288], [7.197, 6.877, 14.205], [5.144, 7.723, 19.211], [9.563, 6.231, 16.581], [7.782, 0.438, 21.929], [2.395, 7.312, 19.822], [8.893, 5.688, 21.643], [6.408, 7.432, 23.392], [9.059, 7.372, 18.166], [7.779, 3.938, 21.924], [1.641, 9.904, 16.322], [5.115, 2.185, 23.028], [0.577, 3.634, 17.503], [6.369, 2.192, 21.446], [7.817, 9.076, 17.833], [1.158, 7.437, 23.406], [6.369, 9.181, 21.439], [2.53, 3.935, 21.923], [2.531, 0.434, 21.925], [5.87, 3.016, 16.934], [3.494, 1.766, 14.108], [3.351, 9.74, 15.331], [6.194, 4.496, 14.701], [1.44, 3.422, 14.304], [8.891, 4.187, 17.534], [7.387, 2.231, 15.2], [9.563, 7.022, 14.515], [10.608, 0.628, 19.063], [5.4, 9.269, 12.96], [5.973, 8.716, 15.162], [10.29, 3.112, 11.902], [10.063, 0.594, 11.04], [2.614, 5.942, 12.895], [3.148, 10.149, 13.105], [9.492, 6.802, 10.899], [2.074, 1.177, 17.029], [4.219, 1.498, 16.332], [5.972, 0.542, 15.313], [8.003, 2.077, 17.679]]}, "notes_on_the_results": {"known_limit": "Where our DFT code holds a lanthanide's 4f shell in the core, it uses pslibrary's PAW files with an added f projector. That projector was set by agreement with VASP, so a repeat in VASP isn't wholly independent. "}, "run_times": ["melt and quench of 2 cells with the learned potential PET-MAD, 64 runs (164 atoms): 2,217 to 6,336 s each on 4 vCPUs (AMD EPYC, Intel Xeon).", "r²SCAN relaxation in our DFT code, 128 runs (164 atoms): 153 to 1,060 s each on 16 vCPUs (AMD EPYC, Intel Xeon).", "HSE06 single point in our DFT code, 4 runs (164 atoms): 430 to 1,171 s each on 16 vCPUs (AMD EPYC, Intel Xeon)."]}